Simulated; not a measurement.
{"formula": "BaPdPtGe2", "space_group": "I-4m2", "property": "orbital make-up of the electronic states", "method": {"name": "r²SCAN, with Löwdin's projections of the states", "program": "our DFT code", "known_error": "In our tests on 61 crystals, our DFT code and VASP agreed within 0.05 eV on a centre and 1 point on a share nine times in ten, but another choice of orbitals often changes a share by 10 to 60% of itself, and typically moves a centre by 0.1 eV, or by 0.3 for an early metal's d and 0.7 for a metal's p."}, "notes": ["Our DFT code projects the states on free atoms' orbitals, made orthogonal by Löwdin's method, and our own script averages over energy, so counts and shares are approximate.", "A shell's centre is the mean energy of the middle 80% of its filled states, over all its element's atoms, and its marks are the means around their 10% and 90% points. Its count includes its share of the bonds, so a formally empty shell has one too.", "Energies are from the Fermi level, and states are counted down to −12 eV, or −17 for Ba 5p, Ge 4s and Ge 4p. A shell may have gaps between its marks, so its centre is a mean and needn't be a level. Weight in a distant band can pull a mark far out, and the centre too.", "Densities of states are of both spins, and are converged to about 5%, except beside narrow peaks and in dips. Those at the Fermi level are averaged over about 0.1 eV, so beside a steep edge they take in its tail.", "The rest of the states lies in shells that aren't named, such as most elements' outer s, or in no orbital, as between the atoms. Most metals' empty p shells aren't projected on, so their neighbours' counts and shares take in part of that weight.", "The empty d shell of Ba is projected on for the shares, and not for the counts.", "The d shell of Ba is wide enough to take in part of the neighbours' states, so its weight at the Fermi level can be too high.", "These states are calculated without spin–orbit coupling, which would split Ba 5p and Pt 5d."], "values": {"filled_shells": {"Ba 5p": {"electrons_per_atom": 6.0, "centre_eV": -13.76, "lower_mark_eV": -14.0, "upper_mark_eV": -13.1}, "Pd 4d": {"electrons_per_atom": 9.3, "centre_eV": -3.56, "lower_mark_eV": -5.1, "upper_mark_eV": -2.0}, "Pt 5d": {"electrons_per_atom": 9.0, "centre_eV": -3.72, "lower_mark_eV": -5.4, "upper_mark_eV": -1.8}, "Ge 4s": {"electrons_per_atom": 1.6, "centre_eV": -8.73, "lower_mark_eV": -10.2, "upper_mark_eV": -2.4}, "Ge 4p": {"electrons_per_atom": 3.0, "centre_eV": -3.22, "lower_mark_eV": -5.9, "upper_mark_eV": -0.5}}, "states_at_the_fermi_level_per_eV_per_atom": 0.53, "mean_states_per_eV_per_atom_in_ranges_from_the_fermi_level": {"−1.5 to 0 eV": 0.49, "−0.3 to 0 eV": 0.5, "0 to 0.3 eV": 0.57, "0 to 1.5 eV": 0.48}, "shares_at_the_fermi_level_percent": {"Ge 4p": 40, "Ba 5d": 18, "Pt 5d": 16, "Pd 4d": 13, "Ge 4s": 4, "the rest": 9}, "states_at_the_fermi_level_per_eV_per_atom_of_its_element": {"Ba 5d": 0.47, "Pd 4d": 0.33, "Pt 5d": 0.41, "Ge 4s": 0.058, "Ge 4p": 0.53}}, "structure": {"cell": {"a": 4.441, "c": 11.349}, "sites": [["Ba", "2a", 0, 0, 0], ["Pd", "2c", 0, 0.5, 0.25], ["Pt", "2d", 0, 0.5, 0.75], ["Ge", "4e", 0, 0, 0.3522]], "relaxed_in": "r²SCAN", "starting_structure": "a calculated one from the Alexandria database"}, "ground_state": {"method": "r²SCAN", "program": "our DFT code", "energy_above_hull_meV_per_atom": 42, "magnetic_order": "none"}, "notes_on_the_results": {"notes": ["Within 1.5 eV of the Fermi level the density of states, per eV and atom and averaged over about 0.1 eV, is highest (0.58) at +0.30 eV. Within 1.5 eV of the Fermi level it is lowest (0.39) at +1.00 eV."]}, "run_times": {"this_property": ["Our DFT code, r²SCAN single point with density of states, 2 runs (5 atoms, 9×9×9 k-mesh, 16×16×16 k-mesh for the density of states): 60 to 69 s each on 4 vCPUs (AMD EPYC).", "Of these, the runs added for the analysis of the shells (methods run: r²SCAN) used 4.0 vCPU-minutes.", "Of these, the runs added for the analysis of the Fermi level (methods run: r²SCAN) used 4.6 vCPU-minutes.", "A calculation may also rest on runs that weren't added for it."]}}